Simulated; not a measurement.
{"formula": "SbOF3", "space_group": "P2_1/c", "property": "band gap", "method": {"name": "HSE06, without phonons or spin–orbit coupling, but for the values that name the coupling", "program": "dft", "known_error": "In our tests on crystals other than halides to which it gave 4 to 6 eV, HSE06 missed 14 measured band gaps by 0.4 eV on average, nearly always too narrow, and 28 edges of absorption by as much, either way."}, "notes": ["The change that spin–orbit coupling makes to the gap is from HSE06 made self-consistent with it."], "caution": "The crystal's structure or ground state is in some doubt; see the notes after the results.", "structure": {"cell": {"a": 7.83, "b": 4.695, "c": 10.001, "beta": 133.47}, "sites": [["Sb", "4e", 0.1522, 0.0183, 0.4643], ["O", "4e", 0.1176, 0.7159, 0.1052], ["F", "4e", 0.0993, 0.2492, 0.769], ["F", "4e", 0.3572, 0.7094, 0.9784], ["F", "4e", 0.3812, 0.219, 0.1371]], "relaxed_in": "r²SCAN+rVV10", "starting_structure": "a calculated one from the Alexandria database"}, "values": {"band_gap_eV": 4.16, "gap_type": "direct", "valence_top_at": "Γ", "conduction_bottom_at": "Γ", "least_direct_gap_eV": 4.16, "band_gap_with_spin_orbit_eV": 4.16, "least_direct_gap_with_spin_orbit_eV": 4.16}, "ground_state": {"method": "r²SCAN+rVV10", "program": "dft", "energy_above_hull_meV_per_atom": 59, "band_gap_eV": 3.04, "band_gap_with_spin_orbit_eV": 3.05, "magnetic_order": "none"}, "notes_on_the_results": {"notes": ["The remaining notes are on the crystal's structure and ground state.", "The crystal's relaxation moved far from the starting structure.", "Another structure of this formula, one built by analogy with a form of IOF₃, in space group P2_12_12_1, whose strongest bonds, judged by their lengths, form a three-dimensional network, lies 54 meV per atom below the crystal."]}, "run_times": {"this_property": ["HSE06 single point with band energies, 2 runs (20 atoms): 18 s (18 k-points, bands at 1 k-point) and 23 s (24 k-points, bands at 5 k-points) on 16 vCPUs (Intel Xeon).", "HSE06+SOC single point with band energies (20 atoms, 18 k-points, bands at 1 k-point): 71 s on 32 vCPUs (Intel Xeon).", "Together these used 49 vCPU-minutes."]}}